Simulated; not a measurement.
{"formula": "Zr(H2PO4)(PO4)·2H2O", "space_group": "P2_1", "property": "electric field gradients and quadrupole couplings", "method": {"name": "r²SCAN+rVV10", "program": "dft", "known_error": "In our tests on 74 crystals, 83 quadrupole couplings of various elements lay typically 10% from the measured ones, and within 25% four times in five, though small ones can be far off."}, "notes": ["The gradients are for atoms at rest. Vzz is the tensor's principal value of largest size. A coupling is the size of eQVzz/h, for the isotope's tabulated quadrupole moment Q (Stone, IAEA, INDC(NDS)-0833, 2021). A site's number counts its element's sites in the structure's order.", "Our tests had no ²H. Where water or a CH₃, NH₃ or NH₄ group turns, a measured coupling is an average, and can be far smaller.", "The remaining notes are on the crystal's structure and ground state.", "The gap in r²SCAN+rVV10 is typically 20 to 30% too narrow, by our tests."], "caution": "Some of these results are doubtful; see the notes after them.", "values": {"sites": {"Zr": {"Vzz_1e21_V_per_m2": 2.77, "asymmetry": 0.5, "isotope": "91Zr", "quadrupole_coupling_size_MHz": 11.8, "highest_NQR_line_MHz": 3.38}, "H1": {"Vzz_1e21_V_per_m2": 3.34, "asymmetry": 0.11, "isotope": "2H", "quadrupole_coupling_size_MHz": 0.231, "highest_NQR_line_MHz": 0.179}, "H2": {"Vzz_1e21_V_per_m2": 3.74, "asymmetry": 0.1, "isotope": "2H", "quadrupole_coupling_size_MHz": 0.258, "highest_NQR_line_MHz": 0.2}, "H3": {"Vzz_1e21_V_per_m2": 3.67, "asymmetry": 0.08, "isotope": "2H", "quadrupole_coupling_size_MHz": 0.254, "highest_NQR_line_MHz": 0.195}, "H4": {"Vzz_1e21_V_per_m2": 3.62, "asymmetry": 0.06, "isotope": "2H", "quadrupole_coupling_size_MHz": 0.25, "highest_NQR_line_MHz": 0.191}, "H5": {"Vzz_1e21_V_per_m2": 2.81, "asymmetry": 0.13, "isotope": "2H", "quadrupole_coupling_size_MHz": 0.194, "highest_NQR_line_MHz": 0.152}, "H6": {"Vzz_1e21_V_per_m2": 2.59, "asymmetry": 0.12, "isotope": "2H", "quadrupole_coupling_size_MHz": 0.179, "highest_NQR_line_MHz": 0.14}, "P1": {"Vzz_1e21_V_per_m2": -0.42, "asymmetry": 0.6}, "P2": {"Vzz_1e21_V_per_m2": 1.4, "asymmetry": 0.81}, "O1": {"Vzz_1e21_V_per_m2": 9.17, "asymmetry": 0.01, "Vzz_axis": "towards a neighbouring P", "isotope": "17O", "quadrupole_coupling_size_MHz": 5.68, "highest_NQR_line_MHz": 1.7}, "O2": {"Vzz_1e21_V_per_m2": 8.96, "asymmetry": 0.21, "Vzz_axis": "towards a neighbouring P", "isotope": "17O", "quadrupole_coupling_size_MHz": 5.54, "highest_NQR_line_MHz": 1.65}, "O3": {"Vzz_1e21_V_per_m2": -12.3, "asymmetry": 0.9, "Vzz_axis": "at 89° to the line to its nearest atom, an H", "isotope": "17O", "quadrupole_coupling_size_MHz": 7.64, "highest_NQR_line_MHz": 2.05}, "O4": {"Vzz_1e21_V_per_m2": 8.79, "asymmetry": 0.24, "Vzz_axis": "towards a neighbouring P", "isotope": "17O", "quadrupole_coupling_size_MHz": 5.44, "highest_NQR_line_MHz": 1.61}, "O5": {"Vzz_1e21_V_per_m2": 8.96, "asymmetry": 0.11, "Vzz_axis": "towards a neighbouring P", "isotope": "17O", "quadrupole_coupling_size_MHz": 5.54, "highest_NQR_line_MHz": 1.66}, "O6": {"Vzz_1e21_V_per_m2": -11.8, "asymmetry": 0.99, "isotope": "17O", "quadrupole_coupling_size_MHz": 7.3, "highest_NQR_line_MHz": 1.93}, "O7": {"Vzz_1e21_V_per_m2": 12.0, "asymmetry": 0.78, "Vzz_axis": "at 33° to the line to its nearest atom, an H", "isotope": "17O", "quadrupole_coupling_size_MHz": 7.41, "highest_NQR_line_MHz": 2.03}, "O8": {"Vzz_1e21_V_per_m2": 11.6, "asymmetry": 0.93, "Vzz_axis": "at 36° to the line to its nearest atom, an H", "isotope": "17O", "quadrupole_coupling_size_MHz": 7.17, "highest_NQR_line_MHz": 1.92}, "O9": {"Vzz_1e21_V_per_m2": 9.12, "asymmetry": 0.14, "Vzz_axis": "towards a neighbouring P", "isotope": "17O", "quadrupole_coupling_size_MHz": 5.65, "highest_NQR_line_MHz": 1.69}, "O10": {"Vzz_1e21_V_per_m2": 9.12, "asymmetry": 0.01, "Vzz_axis": "towards a neighbouring P", "isotope": "17O", "quadrupole_coupling_size_MHz": 5.65, "highest_NQR_line_MHz": 1.69}}}, "structure": {"cell": {"a": 5.384, "b": 6.604, "c": 12.225, "beta": 101.04}, "sites": [["Zr", "2a", 0.1814, 0.0026, 0.369], ["H", "2a", -0.0576, 0.8523, 0.9711], ["H", "2a", 0.0051, 0.9206, 0.0948], ["H", "2a", 0.1675, 0.431, 0.2221], ["H", "2a", 0.111, 0.5953, 0.1274], ["H", "2a", 0.3535, 0.9218, 0.0385], ["H", "2a", 0.4847, 0.5933, 0.1855], ["P", "2a", 0.245, 0.5037, 0.4423], ["P", "2a", 0.3814, 0.4095, 0.8087], ["O", "2a", 0.0825, 0.4995, 0.5321], ["O", "2a", 0.1157, 0.4955, 0.775], ["O", "2a", 0.0649, 0.8334, 0.041], ["O", "2a", 0.1859, 0.3187, 0.3652], ["O", "2a", 0.1864, 0.6916, 0.3693], ["O", "2a", 0.2137, 0.4761, 0.1526], ["O", "2a", 0.3553, 0.175, 0.7958], ["O", "2a", 0.4678, 0.466, 0.9345], ["O", "2a", 0.4296, -0.0066, 0.257], ["O", "2a", 0.4752, 0.0027, 0.502]], "relaxed_in": "r²SCAN+rVV10", "starting_structure": "a measured one from the Crystallography Open Database"}, "ground_state": {"method": "r²SCAN+rVV10", "program": "dft", "energy_above_hull_meV_per_atom": 14, "magnetic_order": "none"}, "notes_on_the_results": {"notes": ["By Löwdin's projections, O3's p orbital along the axis of Vzz holds 1.90 electrons, and the two across it 1.58 each on average; O6's p orbital along the axis of Vzz holds 1.87 electrons, and the two across it 1.58 each on average; O7's p orbital along the axis of Vzz holds 1.46 electrons, and the two across it 1.81 each on average. These counts move charge from anions to cations, so they compare only between sites with like neighbours, and to about 0.03 electron. In our tests such counts followed large changes of a gradient, but not always those of about 10%.", "Where the asymmetry is near 1, Vzz's sign and axis say little.", "The remaining notes are on the crystal's structure and ground state.", "The crystal's relaxation moved far from the starting structure."]}, "run_times": {"this_property": ["r²SCAN+rVV10 single point with electric field gradients (38 atoms, 96 k-points): 26 s on 16 vCPUs (AMD EPYC).", "r²SCAN+rVV10 single point (38 atoms, 96 k-points): 35 s on 16 vCPUs (AMD EPYC).", "Together these used 16 vCPU-minutes."]}}